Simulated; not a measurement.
{"formula": "Ni5Pt6Ge", "space_group": "Immm", "property": "plasma frequency and Fermi velocity", "method": {"name": "r²SCAN", "program": "The DFT code and BoltzTraP2 26.3.1", "known_error": "In our tests on 28 metals, its plasma frequencies missed the measured ones by 13% in the median and were mostly too high, most of all in the magnets Fe and FeSn, at 1.7 and 2.6 times the measured."}, "notes": ["BoltzTraP2 interpolated the bands from 4246 irreducible k-points. The sums over the Fermi surface are at 300 K, without spin–orbit coupling. The plasma frequency is Drude's, unscreened. All electrons are taken to have one mean free path λ, which isn't calculated. Correlations that make electrons heavier are left out.", "These are the figures of the magnetic order that is given, and can change much with that order.", "The remaining notes are on the crystal's structure and ground state.", "r²SCAN can give a metal moments that are too large, or that the real one lacks, and can choose the wrong order."], "values": {"plasma_frequency_eV": 4.76, "rms_fermi_velocity_1e5_m_per_s": 3.55, "resistivity_times_mean_free_path_1e-16_ohm_m2": 10.8, "lowest_plasma_frequency_eV": 4.41, "highest_plasma_frequency_eV": 5.18, "resistivity_times_mean_free_path_along_best_axis_1e-16_ohm_m2": 10.2, "resistivity_times_mean_free_path_along_worst_axis_1e-16_ohm_m2": 12.0, "spin_polarisation_of_current_percent": 61}, "structure": {"cell": {"a": 3.896, "b": 7.084, "c": 11.635}, "sites": [["Ni", "2a", 0, 0, 0], ["Ni", "4i", 0, 0, 0.327], ["Ni", "4j", 0.5, 0, 0.1646], ["Pt", "4h", 0, 0.2497, 0.5], ["Pt", "8l", 0, 0.252, 0.1674], ["Ge", "2d", 0.5, 0, 0.5]], "relaxed_in": "r²SCAN", "starting_structure": "a calculated one from the Alexandria database"}, "ground_state": {"method": "r²SCAN", "program": "dft", "energy_above_hull_meV_per_atom": 24, "magnetic_order": "ferromagnetic"}, "notes_on_the_results": {"notes": ["The plasma frequency is 5.18 eV along b, 4.64 along a and 4.41 along c, with a root mean square of 4.76.", "The resistivity times λ is 10.2 × 10⁻¹⁶ Ω m² along b, 10.3 along a and 12.0 along c, with a harmonic mean of 10.8.", "The mean plasma frequency is 4.26 eV for the majority spin and 2.11 eV for the minority spin, which add in squares. In these sums the two spins have 0.16 and 0.76 states per eV and atom, with root-mean-square velocities of 7.54 and 1.73 × 10⁵ m/s. With one relaxation time, the current's spin polarisation is 61%, in favour of the majority spin."]}, "run_times": {"this_property": ["r²SCAN single point with band energies, 24 runs (12 atoms, 640 k-points, spin-polarised): from 44 s (bands at 93 k-points) to 77 s (bands at 354 k-points) on 16 vCPUs (AMD EPYC), summing to 23 min.", "BoltzTraP2, band interpolation and Boltzmann transport, 4 runs (12 atoms, 20 bands): from 24 s (93 irreducible k-points) to 41 s (1,513 irreducible k-points) on 4 vCPUs (AMD EPYC), summing to 2.1 min.", "BoltzTraP2, band interpolation and Boltzmann transport (12 atoms, 20 bands, 4,246 irreducible k-points): 88 s on 32 vCPUs (Intel Xeon).", "Together these used 7.1 vCPU-hours."]}}